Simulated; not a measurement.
{"formula": "Cu2ZnSiTe3S", "space_group": "Cm", "property": "refractive index and optical absorption", "method": {"name": "r²SCAN by independent particles, moved to HSE06's gap, without excitons, local fields, phonons or spin–orbit coupling", "program": "dft", "known_error": "In our tests on 54 crystals with direct gaps over 1.2 eV, it missed the refractive index measured below the gap by 3% on average, while Abbe numbers were about a quarter too high, and absorption near the edge was often only half the measured."}, "notes": ["If p, d or f levels of Te form a band edge, spin–orbit coupling mixes them, which can shrink the spread between polarisations.", "The onsets share the error of HSE06's gap. In our tests on 80 compounds of Cu or Ag, HSE06 missed the measured gap by 0.35 eV on average, and was usually too narrow.", "The remaining notes are on the crystal's structure and ground state.", "r²SCAN puts Cu's and Ag's filled d levels too high, so such a compound's gap is typically 0.6 to 1.1 eV too narrow, and can close."], "caution": "Some of these results are doubtful; see the notes after them.", "values": {"refractive_index_at_long_wavelengths": 3.01, "electronic_permittivity": 9.03, "refractive_index_at_589_nm": 3.39, "refractive_index_at_589_nm_by_polarisation": {"at 6° from a": 3.06, "along b": 3.47, "nearly perpendicular to the ab plane": 3.62}, "birefringence_at_long_wavelengths": 0.163, "birefringence_at_589_nm": 0.567, "abbe_number": null, "onset_of_direct_absorption_at_1_per_μm_eV": 1.45, "onset_above_band_gap_eV": 0.34, "onset_of_direct_absorption_at_10_per_μm_eV": 2.28, "direct_absorption_at_589_nm_per_μm": 7.7, "efficiency_of_an_ideal_solar_cell_0.5_μm_thick_by_direct_absorption_percent": 24.1}, "structure": {"cell": {"a": 8.15, "b": 8.236, "c": 7.008, "beta": 124.71}, "sites": [["Cu", "4b", 0, 0.2234, 0], ["Zn", "2a", 0.4683, 0, 0.4627], ["Si", "2a", 0.0046, 0, 0.4626], ["Te", "2a", 0.6222, 0, 0.2084], ["Te", "4b", 0.12, 0.2422, 0.7334], ["S", "2a", 0.1074, 0, 0.2331]], "relaxed_in": "r²SCAN", "starting_structure": "a calculated one from the Open Quantum Materials Database"}, "ground_state": {"method": "r²SCAN", "program": "dft", "energy_above_hull_meV_per_atom": 48, "magnetic_order": "none"}, "notes_on_the_results": {"notes": ["Every transition is moved up by 0.55 eV, which makes the least direct gap 1.27 eV, as in HSE06. The band gap in HSE06 is 1.11 eV, and without phonons nothing is absorbed between the two.", "The transition across r²SCAN's least direct gap, at Γ, is allowed: its Kane energy 2|p|²/m is 1.06 eV, as a mean over polarisations.", "Some polarisation reaches 1 per μm at 1.30 eV, and at 1.57 eV all of them do, a spread of 0.27 eV. The first polarisation lies at 24° from a and the last at 3° from c, 83° apart.", "Up to 8 eV, the mean ε₂, smoothed, has a peak of 12 at 3.9 eV.", "Light of 589 nm lies above the direct gap, so the index there is the real part of a complex one, which we haven't tested and which can change fast with the wavelength. The mean index rises by 0.0220 from 656 to 486 nm, for an Abbe number of 109.0, which doesn't count, since the crystal absorbs at or near those wavelengths.", "Sunlight (AM1.5G) offers 44.0 mA/cm² above the band gap of 1.11 eV, of which a film 500 nm thick on a mirror, with no reflection at its front, absorbs 32.3 by direct transitions. With only the radiative loss of a perfect absorber with that gap, a film's efficiency would be 24.1%.", "Spin–orbit coupling, which is left out, narrows the least direct gap by 0.11 eV, and may move the onsets by as much."]}, "run_times": {"this_property": ["HSE06 single point with band energies (8 atoms, 75 k-points, bands at 3 k-points): 36 s on 16 vCPUs (AMD EPYC).", "r²SCAN single point with independent-particle optics, 2 runs (8 atoms, 180 k-points): 29 s (1 k-point for the optics, 13 empty bands) and 11 min (36 empty bands) on 4 vCPUs (AMD EPYC).", "Together these used 56 vCPU-minutes."]}}